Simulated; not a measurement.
{"formula": "Rb2PtBr6", "space_group": "Fm-3m", "property": "orbital make-up of the electronic states", "method": {"name": "r²SCAN+rVV10, with Löwdin's projections of the states", "program": "our DFT code", "known_error": "In our tests on 61 crystals, our DFT code and VASP agreed within 0.05 eV on a centre and 1 point on a share nine times in ten, but another choice of orbitals often changes a share by 10 to 60% of itself, and typically moves a centre by 0.1 eV, or by 0.3 for an early metal's d and 0.7 for a metal's p."}, "notes": ["Our DFT code projects the states on free atoms' orbitals, made orthogonal by Löwdin's method, and our own script averages over energy, so counts and shares are approximate.", "A shell's centre is the mean energy of the middle 80% of its filled states, over all its element's atoms, and its marks are the means around their 10% and 90% points. Its count includes its share of the bonds, so a formally empty shell has one too.", "Energies are from the valence-band top, and states are counted down to −12 eV, or −17 for Rb 4p and Br 4p. A shell may have gaps between its marks, so its centre is a mean and needn't be a level. Weight in a distant band can pull a mark far out, and the centre too.", "The shares of the highest filled and the lowest empty state are means over any states that are degenerate with them. Those within 0.3 eV can differ, since a flatter band nearby can outweigh that state.", "The rest of the states lies in shells that aren't named, such as most elements' outer s, or in no orbital, as between the atoms. Most metals' empty p shells aren't projected on, so their neighbours' counts and shares take in part of that weight.", "These states are calculated without spin–orbit coupling, which would split Br 4p, Pt 5d and Rb 4p.", "The remaining notes are on the crystal's structure and ground state.", "In our tests on compounds of Rh, Ir, Pd, Pt or Au with oxygen or a halogen, the gap in r²SCAN+rVV10 was typically 30 to 50% narrower than HSE06's, which may itself be too wide."], "structure": {"cell": {"a": 10.348}, "sites": [["Rb", "8c", 0.25, 0.25, 0.25], ["Pt", "4a", 0, 0, 0], ["Br", "24e", 0.2399, 0, 0]], "relaxed_in": "r²SCAN+rVV10", "starting_structure": "a calculated one, made by putting other elements into a structure from the Materials Project or the Crystallography Open Database and relaxing it with the learned potential PET-OMat"}, "values": {"filled_shells": {"Rb 4p": {"electrons_per_atom": 6.0, "centre_eV": -9.2, "lower_mark_eV": -9.2, "upper_mark_eV": -9.2}, "Pt 5d": {"electrons_per_atom": 8.3, "centre_eV": -3.34, "lower_mark_eV": -4.6, "upper_mark_eV": -0.5}, "Br 4p": {"electrons_per_atom": 5.4, "centre_eV": -1.58, "lower_mark_eV": -4.2, "upper_mark_eV": -0.3}}, "shares_within_0.3_eV_of_the_valence_band_top_percent": {"Br 4p": 91, "Pt 5d": 8, "the rest": 1}, "shares_within_0.3_eV_of_the_conduction_band_bottom_percent": {"Br 4p": 55, "Pt 5d": 38, "the rest": 7}, "shares_of_the_highest_filled_state_percent": {"Br 4p": 100}, "shares_of_the_lowest_empty_state_percent": {"Br 4p": 52, "Pt 5d": 40, "the rest": 8}}, "ground_state": {"method": "r²SCAN+rVV10", "program": "our DFT code", "energy_above_hull_meV_per_atom": 0, "magnetic_order": "none"}, "notes_on_the_results": {"notes": ["The highest energy at which Rb 4p holds most of the states is −9.13 eV, and the next band begins 3.85 eV above that."]}, "run_times": {"this_property": ["Our DFT code, r²SCAN+rVV10 single point with density of states (9 atoms, 5×5×5 k-mesh, 10×10×10 k-mesh for the density of states): 5 s on 16 vCPUs (AMD EPYC)."]}}